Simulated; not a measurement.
{"formula": "Pt2VGe", "space_group": "Pmma", "property": "altermagnetism and spin splitting", "method": {"name": "r²SCAN", "program": "dft", "known_error": "Its classing of a given order agreed with a second analysis for all 137 antiferromagnets in our tests, so it is as sure as the calculated order and structure."}, "notes": ["In the calculated order, spins are opposed in all of the V–V pairs at 2.80 Å and in none at 3.71 Å. The real crystal's pattern can be another.", "The values leave out spin–orbit coupling."], "caution": "The crystal's structure or ground state is in some doubt; see the notes after the results.", "structure": {"cell": {"a": 7.16, "b": 2.804, "c": 6.147}, "sites": [["Pt", "4i", 0.0572, 0, 0.2194], ["V", "2f", 0.25, 0.5, 0.922], ["Ge", "2e", 0.25, 0, 0.5601]], "relaxed_in": "r²SCAN", "starting_structure": "a calculated one from the Alexandria database"}, "values": {"is_altermagnet": false, "largest_spin_moment_within_a_sphere_μB": 1.44}, "ground_state": {"method": "r²SCAN", "program": "dft", "energy_above_hull_meV_per_atom": 61, "magnetic_order": "antiferromagnetic"}, "notes_on_the_results": {"notes": ["It isn't an altermagnet, since a translation takes one spin's atoms to the other's, which makes the two spins' bands the same at every k-point. None of the orders that were searched is one.", "The remaining notes are on the crystal's structure and ground state.", "Only some starts reach its moments, and DFT often gives such a metal moments that the real one lacks, so this one's may not be real."]}}